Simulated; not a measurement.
{"series": "MoCl4* → MoCl3* + Cl* on Mo(321)", "what_changes": "the layer that covers the face", "about": "These values are gathered from the members' own records, and the series may have further members that aren't given here. A pair of members is compared in the methods that have both. The methods disagree on it if two put it in opposite orders, each by more than any stated margin, and it's otherwise too close to tell if one is within that margin. Signs are counted likewise. A percentage is null where the mean size is within the margin. Agreement between methods doesn't show that they're right.", "quantities": [{"quantity": "the top above the free molecule, in eV", "methods_and_checks": ["Plane-wave PAW DFT. rev-vdW-DF2 made the structures and vibrations, from starts that learned potentials proposed, and r²SCAN+rVV10, optB88-vdW and RPBE are single points on those structures. optB88-vdW is close kin to rev-vdW-DF2, so their agreement shows little. RPBE has no dispersion, so it binds large fragments too weakly, to the slab and to each other. A star marks what is adsorbed. Energies are electronic, with no zero-point energy unless they say so. PET-MAD ran with D3 dispersion. A covered cell keeps its whole layer, and no barrier to getting through that is counted. Against 15 barriers of small molecules on Ru, Rh, Ir and NiAl, derived from measurements (three are those of functionals that match molecular beams, one of them RPBE), the mean absolute error was 0.41 eV (46% of the mean size) in rev-vdW-DF2, 0.50 (55%) in r²SCAN+rVV10, 0.35 (39%) in optB88-vdW and 0.16 (18%) in RPBE. On average rev-vdW-DF2 put the 7 from the gas 0.56 eV (77%) too low, the 5 splittings on the surface 0.29 eV (31%) too low and the 3 recombinations 0.28 eV (22%) too high. In rev-vdW-DF2, 29 differences between them of over 0.2 eV (0.87 on average) were 58% off, and 86% had the right sign. So rev-vdW-DF2 missed our pass mark (0.2 eV and 25%, with differences under 50% off and 85% right in sign). RPBE met it. Trends between faces are barely tested. No measured case had a halogen, a precursor or a large ligand, or was on Mo or a silicide. That check is of clean faces. Among spectators only two values were checked, water's binding among O on Ru and CO's barrier to burning among O on Rh (with 0.44 of a layer, against the measured 0.5), and the mean absolute error was 0.18 eV (20% of the mean size) in rev-vdW-DF2, 0.33 (37%) in r²SCAN+rVV10, 0.18 (21%) in optB88-vdW and 0.27 (30%) in RPBE. These are too few for a pass."], "members": [{"member": "none", "rev-vdW-DF2": -5.91, "r²SCAN+rVV10": -6.16, "optB88-vdW": -5.82, "RPBE": -3.73}, {"member": "Al*, 6 in the cell, or 5.4 a nm²", "note": "Its own record lists doubts.", "rev-vdW-DF2": -4.52, "r²SCAN+rVV10": -4.42, "optB88-vdW": -4.44, "RPBE": -2.57}, {"member": "Si*, 6 in the cell, or 5.4 a nm²", "note": "Its own record lists doubts.", "rev-vdW-DF2": -3.77, "r²SCAN+rVV10": -3.69, "optB88-vdW": -3.67, "RPBE": -1.89}, {"member": "CH3*, 8 in the cell, or 7.2 a nm²", "note": "Its own record lists doubts. ", "rev-vdW-DF2": -2.82, "r²SCAN+rVV10": -2.75, "optB88-vdW": -2.71, "RPBE": 0.21}, {"member": "CO*, 8 in the cell, or 7.2 a nm²", "note": "On the lowest proposed path DFT couldn't converge this step's saddle, so the barrier is only an estimate, which may be too high or too low. Its own record lists doubts. ", "r²SCAN+rVV10": -3.01, "optB88-vdW": -3.37, "RPBE": -1.02}, {"member": "Cl*, 8 in the cell, or 7.2 a nm²", "note": "The saddle's mode hardly changes the reacting Mo–Cl distance, so it's mainly another motion, such as a turn, a slide or an approach to the slab. Its own record lists doubts. ", "rev-vdW-DF2": -3.3, "r²SCAN+rVV10": -3.42, "optB88-vdW": -2.9, "RPBE": 0.2}, {"member": "H*, 12 in the cell, or 10.8 a nm²", "note": "On the lowest proposed path DFT found no saddle, and its start relaxed straight to the products. Its own record lists doubts.", "r²SCAN+rVV10": -5.41, "optB88-vdW": -4.99, "RPBE": -2.87}, {"member": "O*, 12 in the cell, or 10.8 a nm²", "note": "Its own record lists doubts. ", "rev-vdW-DF2": -3.18, "r²SCAN+rVV10": -3.12, "optB88-vdW": -3.25, "RPBE": -0.93}, {"member": "NH*, 14 in the cell, or 12.6 a nm²", "note": "Its own record lists doubts.", "rev-vdW-DF2": -3.76, "r²SCAN+rVV10": -3.91, "optB88-vdW": -3.75, "RPBE": -1.74}, {"member": "B*, 18 in the cell, or 16.2 a nm²", "note": "Its own record lists doubts.", "rev-vdW-DF2": -3.73, "r²SCAN+rVV10": -3.46, "optB88-vdW": -3.63, "RPBE": -1.66}]}]}